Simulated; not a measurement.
{"formula": "TaCo4Au", "space_group": "F-43m", "property": "orbital make-up of the electronic states", "method": {"name": "r²SCAN, with Löwdin's projections of the states", "program": "our DFT code", "known_error": "In our tests on 61 crystals, our DFT code and VASP agreed within 0.05 eV on a centre and 1 point on a share nine times in ten, but another choice of orbitals often changes a share by 10 to 60% of itself, and typically moves a centre by 0.1 eV, or by 0.3 for an early metal's d and 0.7 for a metal's p."}, "notes": ["Our DFT code projects the states on free atoms' orbitals, made orthogonal by Löwdin's method, and our own script averages over energy, so counts and shares are approximate.", "A shell's centre is the mean energy of the middle 80% of its filled states, over all its element's atoms, and its marks are the means around their 10% and 90% points. Its count includes its share of the bonds, so a formally empty shell has one too.", "Energies are from the Fermi level, and states are counted down to −12 eV, or −17 for Ta 5d. A shell may have gaps between its marks, so its centre is a mean and needn't be a level. Weight in a distant band can pull a mark far out, and the centre too.", "Densities of states are of both spins, and are converged to about 5%, except beside narrow peaks and in dips. Those at the Fermi level are averaged over about 0.1 eV, so beside a steep edge they take in its tail.", "The rest of the states lies in shells that aren't named, such as most elements' outer s, or in no orbital, as between the atoms. Most metals' empty p shells aren't projected on, so their neighbours' counts and shares take in part of that weight.", "These states are calculated without spin–orbit coupling, which would split Au 5d and Ta 5d.", "The remaining notes are on the crystal's structure and ground state.", "r²SCAN puts the magnetic metals Cr, Fe and Co too low in energy beside many of their compounds, so one that has been made can seem unstable, most of all where that element is among its competing phases.", "r²SCAN can give a metal moments that are too large, or that the real one lacks, and can choose the wrong order."], "values": {"filled_shells": {"Ta 5d": {"electrons_per_atom": 4.2, "centre_eV": -3.1, "lower_mark_eV": -6.4, "upper_mark_eV": -0.7}, "Co 3d": {"electrons_per_atom": 7.8, "centre_eV": -2.9, "lower_mark_eV": -5.1, "upper_mark_eV": -0.9}, "Au 5d": {"electrons_per_atom": 9.6, "centre_eV": -5.61, "lower_mark_eV": -6.7, "upper_mark_eV": -2.8}}, "states_at_the_fermi_level_per_eV_per_atom": 0.97, "mean_states_per_eV_per_atom_in_ranges_from_the_fermi_level": {"−1.5 to 0 eV": 0.76, "−0.3 to 0 eV": 0.87, "0 to 0.3 eV": 1.18, "0 to 1.5 eV": 0.96}, "shares_at_the_fermi_level_percent": {"Co 3d": 86, "Ta 5d": 6, "Au 5d": 2, "the rest": 6}, "states_at_the_fermi_level_per_eV_per_atom_of_its_element": {"Ta 5d": 0.34, "Co 3d": 1.24, "Au 5d": 0.12}}, "structure": {"cell": {"a": 6.743}, "sites": [["Ta", "4a", 0, 0, 0], ["Co", "16e", 0.6259, 0.6259, 0.6259], ["Au", "4c", 0.25, 0.25, 0.25]], "relaxed_in": "r²SCAN", "starting_structure": "a calculated one from the Alexandria database"}, "ground_state": {"method": "r²SCAN", "program": "our DFT code", "energy_above_hull_meV_per_atom": 25, "magnetic_order": "ferromagnetic"}, "notes_on_the_results": {"notes": ["Within 1.5 eV of the Fermi level the density of states, per eV and atom and averaged over about 0.1 eV, is highest (1.36) at +0.50 eV. It stays above half of that from −0.42 to +0.83 eV. Within 1.5 eV of the Fermi level it is lowest (0.44) at −1.20 eV."]}, "run_times": {"this_property": ["Our DFT code, r²SCAN single point with density of states (6 atoms, 9×9×9 k-mesh, 17×17×17 k-mesh for the density of states, spin-polarised): 62 s on 4 vCPUs (AMD EPYC)."]}}